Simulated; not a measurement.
{"formula": "Y8CAs3Se3", "space_group": "R-3m", "property": "electric field gradients and quadrupole couplings", "method": {"name": "r²SCAN+rVV10", "program": "dft", "known_error": "In our tests on 74 crystals, 83 quadrupole couplings of various elements lay typically 10% from the measured ones, and within 25% four times in five, though small ones can be far off."}, "notes": ["The gradients are for atoms at rest. Vzz is the tensor's principal value of largest size. A coupling is the size of eQVzz/h, for the isotope's tabulated quadrupole moment Q (Stone, IAEA, INDC(NDS)-0833, 2021). A site's number counts its element's sites in the structure's order."], "caution": "Some of these results are doubtful; see the notes after them.", "values": {"sites": {"Y1": {"Vzz_1e21_V_per_m2": 0.36, "asymmetry": 0.0}, "Y2": {"Vzz_1e21_V_per_m2": -0.82, "asymmetry": 0.93}, "C": {"Vzz_1e21_V_per_m2": -0.14, "asymmetry": 0.0}, "As": {"Vzz_1e21_V_per_m2": -1.68, "asymmetry": 0.54, "Vzz_axis": "at right angles to c", "isotope": "75As", "quadrupole_coupling_size_MHz": 12.6, "highest_NQR_line_MHz": 6.61}, "Se": {"Vzz_1e21_V_per_m2": -2.0, "asymmetry": 0.02}}}, "structure": {"cell": {"a": 8.068, "c": 19.684}, "sites": [["Y", "6c", 0, 0, 0.2461], ["Y", "18h", 0.1487, 0.8513, 0.0768], ["C", "3a", 0, 0, 0], ["As", "9d", 0.5, 0, 0.5], ["Se", "9e", 0.5, 0, 0]], "relaxed_in": "r²SCAN+rVV10", "starting_structure": "a calculated one from the Alexandria database"}, "ground_state": {"method": "r²SCAN+rVV10", "program": "dft", "energy_above_hull_meV_per_atom": 67, "magnetic_order": "none"}, "notes_on_the_results": {"notes": ["By Löwdin's projections, As's p orbital along the axis of Vzz holds 1.34 electrons, and the two across it 1.36 each on average. These counts move charge from anions to cations, so they compare only between sites with like neighbours, and to about 0.03 electron. In our tests an imbalance of under 0.2 electron followed the gradient poorly.", "At Y1, Y2, C and Se, a coarser mesh of k-points may change the gradient by up to a quarter, or by 0.04 × 10²¹ V/m² where it is small.", "Where the asymmetry is near 1, Vzz's sign and axis say little."]}, "run_times": {"this_property": ["r²SCAN+rVV10 single point with electric field gradients, 2 runs (15 atoms): 17 s (6×6×6 k-mesh) and 22 s (8×8×8 k-mesh) on 16 vCPUs (Intel Xeon).", "r²SCAN+rVV10 single point (15 atoms, 6×6×6 k-mesh): 21 s on 16 vCPUs (Intel Xeon).", "Together these used 16 vCPU-minutes."]}}